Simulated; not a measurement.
{"series": "A free film of polar orthorhombic (Pca2₁) ZrO2 with (001) faces, at its crystal's own lattice, with 2 × (O replaced by 2 F) on each face of the cell", "what_changes": "the thickness", "about": "These values are gathered from the members' own records, and the series may have further members that aren't given here. A pair of members is compared in the methods that have both. The methods disagree on it if two put it in opposite orders, each by more than any stated margin, and it's otherwise too close to tell if one is within that margin. Signs are counted likewise. A percentage is null where the mean size is within the margin. Agreement between methods doesn't show that they're right.", "quantities": [{"quantity": "the film's energy over the compound's usual crystal, against free HF and H2O at 0 K, in meV per cation", "methods_and_checks": ["Single points, in VASP unless another code is named, on r²SCAN+rVV10 structures that the learned potential PET-MAD searched, at 0 K with static nuclei. One-shot HSE06 is HSE06's energy and levels on r²SCAN+rVV10's orbitals, without self-consistency. It hasn't been checked against measurements. A search with twice the effort, from another seed, found a lower form, by over 0.02 J/m², in 3 of 34 films with an ending or moved ions that keep their phase. The largest gain was 0.09 J/m², or 8% of their mean surface energy. The records give the forms so found, but a film with no such start may have missed as much."], "members": [{"member": "2 layers", "note": "It has left its phase, as it was cut.", "r²SCAN+rVV10": -1165.9, "r²SCAN": -1258.7, "PBEsol": -1060.9, "LDA": -1206.2, "one-shot HSE06": -1148.8, "HSE06": -1152.3}, {"member": "4 layers", "note": "It has left its phase, as it was cut.", "r²SCAN+rVV10": -560.9, "r²SCAN": -610.4, "PBEsol": -518.0, "LDA": -601.9, "one-shot HSE06": -563.4, "HSE06": -565.3}, {"member": "6 layers", "note": "It has left its phase, as it was cut, and its middle fits the monoclinic (P2₁/c) crystal.", "r²SCAN+rVV10": -359.2, "r²SCAN": -391.6, "PBEsol": -334.7, "LDA": -397.8, "one-shot HSE06": -365.5, "HSE06": -366.8}, {"member": "8 layers", "note": "It has left its phase, as it was cut.", "r²SCAN+rVV10": -258.9, "r²SCAN": -282.3, "PBEsol": -243.3, "LDA": -296.8, "one-shot HSE06": -266.8, "HSE06": -267.9}], "agreement": {"margin": 3.0, "all methods": {"on_each_member's_sign": {"agree": 4, "disagree": 0}, "on_each_pair's_order": {"agree": 6, "disagree": 0}}, "r²SCAN against r²SCAN+rVV10": {"on_each_member's_sign": {"agree": 4, "disagree": 0}, "on_each_pair's_order": {"agree": 6, "disagree": 0}, "mean_difference": -49.5, "mean_absolute_difference_as_percent_of_the_mean_size": 8.4, "mean_absolute_difference_in_changes_between_members_as_percent_of_their_mean_size": 7.7}, "PBEsol against r²SCAN+rVV10": {"on_each_member's_sign": {"agree": 4, "disagree": 0}, "on_each_pair's_order": {"agree": 6, "disagree": 0}, "mean_difference": 47.0, "mean_absolute_difference_as_percent_of_the_mean_size": 8.0, "mean_absolute_difference_in_changes_between_members_as_percent_of_their_mean_size": 9.8}, "LDA against r²SCAN+rVV10": {"on_each_member's_sign": {"agree": 4, "disagree": 0}, "on_each_pair's_order": {"agree": 6, "disagree": 0}, "mean_difference": -39.5, "mean_absolute_difference_as_percent_of_the_mean_size": 6.7, "mean_absolute_difference_in_changes_between_members_as_percent_of_their_mean_size": 0.4}, "one-shot HSE06 against r²SCAN+rVV10": {"on_each_member's_sign": {"agree": 4, "disagree": 0}, "on_each_pair's_order": {"agree": 6, "disagree": 0}, "mean_difference": 0.1, "mean_absolute_difference_as_percent_of_the_mean_size": 1.4, "mean_absolute_difference_in_changes_between_members_as_percent_of_their_mean_size": 2.7}, "HSE06 against r²SCAN+rVV10": {"on_each_member's_sign": {"agree": 4, "disagree": 0}, "on_each_pair's_order": {"agree": 6, "disagree": 0}, "mean_difference": -1.85, "mean_absolute_difference_as_percent_of_the_mean_size": 1.5, "mean_absolute_difference_in_changes_between_members_as_percent_of_their_mean_size": 2.4}}}, {"quantity": "the film's gap, in eV", "methods_and_checks": ["Single points, in VASP unless another code is named, on r²SCAN+rVV10 structures that the learned potential PET-MAD searched, at 0 K with static nuclei. One-shot HSE06 is HSE06's energy and levels on r²SCAN+rVV10's orbitals, without self-consistency. The crystals' ionisation energies in HSE06, one-shot or self-consistent, against 9 from photoemission on oxides and GaN: 7% off on average (our mark is 10%), and 3 are too large in size; the changes between them are 71% off (mark 50%), and 24 of 27 go the right way. This missed our marks. A search with twice the effort, from another seed, found a lower form, by over 0.02 J/m², in 3 of 34 films with an ending or moved ions that keep their phase. The largest gain was 0.09 J/m², or 8% of their mean surface energy. The records give the forms so found, but a film with no such start may have missed as much. One-shot gaps are wider than self-consistent ones by 10% in TiO2, 32% in CeO2, and within 5% of them in our other compounds that had both."], "members": [{"member": "2 layers", "note": "It has left its phase, as it was cut.", "r²SCAN+rVV10": 4.76, "one-shot HSE06": 6.02, "HSE06": 5.92}, {"member": "4 layers", "note": "It has left its phase, as it was cut.", "r²SCAN+rVV10": 4.55, "one-shot HSE06": 5.77, "HSE06": 5.68}, {"member": "6 layers", "note": "It has left its phase, as it was cut, and its middle fits the monoclinic (P2₁/c) crystal.", "r²SCAN+rVV10": 4.46, "one-shot HSE06": 5.67, "HSE06": 5.58}, {"member": "8 layers", "note": "It has left its phase, as it was cut.", "r²SCAN+rVV10": 4.42, "one-shot HSE06": 5.63, "HSE06": 5.54}], "agreement": {"margin": 0.05, "all methods": {"on_each_member's_sign": {"agree": 4, "disagree": 0}, "on_each_pair's_order": {"agree": 5, "disagree": 0, "too_close_to_tell": 1}}, "one-shot HSE06 against r²SCAN+rVV10": {"on_each_member's_sign": {"agree": 4, "disagree": 0}, "on_each_pair's_order": {"agree": 5, "disagree": 0, "too_close_to_tell": 1}, "mean_difference": 1.22, "mean_absolute_difference_as_percent_of_the_mean_size": 26.9, "mean_absolute_difference_in_changes_between_members_as_percent_of_their_mean_size": 14.4}, "HSE06 against r²SCAN+rVV10": {"on_each_member's_sign": {"agree": 4, "disagree": 0}, "on_each_pair's_order": {"agree": 5, "disagree": 0, "too_close_to_tell": 1}, "mean_difference": 1.13, "mean_absolute_difference_as_percent_of_the_mean_size": 24.9, "mean_absolute_difference_in_changes_between_members_as_percent_of_their_mean_size": 11.7}}}, {"quantity": "the vacuum's level beside the polarisation's negative face, over that beside its positive one, in eV", "methods_and_checks": ["Single points, in VASP unless another code is named, on r²SCAN+rVV10 structures that the learned potential PET-MAD searched, at 0 K with static nuclei. One-shot HSE06 is HSE06's energy and levels on r²SCAN+rVV10's orbitals, without self-consistency. It hasn't been checked against measurements. A search with twice the effort, from another seed, found a lower form, by over 0.02 J/m², in 3 of 34 films with an ending or moved ions that keep their phase. The largest gain was 0.09 J/m², or 8% of their mean surface energy. The records give the forms so found, but a film with no such start may have missed as much."], "members": [{"member": "2 layers", "note": "It has left its phase, as it was cut.", "r²SCAN+rVV10": 0.0, "r²SCAN": 0.0, "PBEsol": 0.0, "LDA": 0.0}, {"member": "4 layers", "note": "It has left its phase, as it was cut.", "r²SCAN+rVV10": 0.0, "r²SCAN": 0.0, "PBEsol": 0.0, "LDA": 0.0}, {"member": "6 layers", "note": "It has left its phase, as it was cut, and its middle fits the monoclinic (P2₁/c) crystal.", "r²SCAN+rVV10": 0.0, "r²SCAN": 0.0, "PBEsol": 0.0, "LDA": 0.0}, {"member": "8 layers", "note": "It has left its phase, as it was cut.", "r²SCAN+rVV10": -0.01, "r²SCAN": -0.01, "PBEsol": -0.01, "LDA": 0.0}], "agreement": {"margin": 0.05, "all methods": {"on_each_member's_sign": {"agree": 0, "disagree": 0, "too_close_to_tell": 4}, "on_each_pair's_order": {"agree": 0, "disagree": 0, "too_close_to_tell": 6}}, "r²SCAN against r²SCAN+rVV10": {"on_each_member's_sign": {"agree": 0, "disagree": 0, "too_close_to_tell": 4}, "on_each_pair's_order": {"agree": 0, "disagree": 0, "too_close_to_tell": 6}, "mean_difference": 0.0, "mean_absolute_difference_as_percent_of_the_mean_size": null, "mean_absolute_difference_in_changes_between_members_as_percent_of_their_mean_size": null}, "PBEsol against r²SCAN+rVV10": {"on_each_member's_sign": {"agree": 0, "disagree": 0, "too_close_to_tell": 4}, "on_each_pair's_order": {"agree": 0, "disagree": 0, "too_close_to_tell": 6}, "mean_difference": 0.0, "mean_absolute_difference_as_percent_of_the_mean_size": null, "mean_absolute_difference_in_changes_between_members_as_percent_of_their_mean_size": null}, "LDA against r²SCAN+rVV10": {"on_each_member's_sign": {"agree": 0, "disagree": 0, "too_close_to_tell": 4}, "on_each_pair's_order": {"agree": 0, "disagree": 0, "too_close_to_tell": 6}, "mean_difference": 0.0025, "mean_absolute_difference_as_percent_of_the_mean_size": null, "mean_absolute_difference_in_changes_between_members_as_percent_of_their_mean_size": null}}}]}